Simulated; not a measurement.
{"formula": "Ca3Co4Ga4", "space_group": "I-43m", "property": "magnetic moments under pressure", "method": {"name": "r²SCAN, from cells of slightly less and more volume with the shape and atoms relaxed, at 0 K", "program": "dft", "known_error": "In our tests of r²SCAN on three strongly magnetic metals, the net moment's fall with pressure was within 12% of the measured one in two of them, but three times too small in YFe₂, and in 29 crystals whose d ln m/d ln V was 1 or more, another meta-GGA found no magnetic order in half, and typically differed by a factor of two in the rest."}, "notes": ["The remaining notes are on the crystal's structure and ground state.", "r²SCAN puts the magnetic metals Cr, Fe and Co too low in energy beside many of their compounds, so one that has been made can seem unstable, most of all where that element is among its competing phases.", "r²SCAN can give a metal moments that are too large, or that the real one lacks, and can choose the wrong order."], "caution": "The crystal's structure or ground state is in some doubt; see the notes after the results.", "values": {"log_moment_slope_with_log_volume": 1.86, "hydrostatic_bulk_modulus_GPa": 74.1}, "structure": {"cell": {"a": 7.376}, "sites": [["Ca", "6b", 0, 0.5, 0.5], ["Co", "8c", 0.1168, 0.1168, 0.1168], ["Ga", "8c", 0.301, 0.301, 0.301]], "relaxed_in": "r²SCAN", "starting_structure": "a calculated one, made by putting other elements into a structure from the Materials Project or the Crystallography Open Database and relaxing it with the learned potential PET-OMat"}, "ground_state": {"method": "r²SCAN", "program": "dft", "energy_above_hull_meV_per_atom": 72, "magnetic_order": "antiferromagnetic"}, "notes_on_the_results": {"notes": ["With 2% less and more volume (steps of 0.02 in ln V), and the shape and atoms relaxed, in the same magnetic order, the pressure changes by +1.54 and −1.42 GPa, which is a bulk modulus of 74.1 GPa.", "The integral of the spin density's size, which is 0.62 μB per atom, changes by −3.91% when squeezed and by +3.52% when stretched, so d ln m/d ln V is 1.86.", "The remaining notes are on the crystal's structure and ground state.", "In its magnetic order, a distortion strains the crystal by up to 0.9% and shifts atoms by up to 0.07 Å, which is averaged out in the structure that is given."]}, "run_times": {"this_property": ["r²SCAN relaxation in a fixed cell, 5 runs (11 atoms, 8×8×8 k-mesh, spin-polarised): from 36 s (1 step) to 2.4 min (5 steps) on 16 vCPUs (Intel Xeon), summing to 7.6 min."]}}